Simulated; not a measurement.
{"formula": "CsF", "space_group": "Fm-3m", "property": "the band gap in LAK, TASK, mTASK or HLE17, semilocal stand-ins for a hybrid", "method": {"name": "a meta-GGA made for gaps, starting from the crystal as relaxed in r²SCAN", "program": "VASP 6.6.1", "settings": {"functional": "HLE17"}, "run_in": "HLE17", "in_general": "Each meta-GGA is self-consistent on the ground state's structure and magnetic order, without spin–orbit coupling. In our tests against measured gaps, mean errors for s–p semiconductors and wide-gap insulators were: TASK +0.1 and −0.5 eV, mTASK +0.4 and +0.5, LAK −0.2 and −2.4, HLE17 −0.3 and −1.7, and r²SCAN −0.6 and −2.5. All were low for oxides with empty d shells, and TASK averaged −0.7 in oxides and fluorides. VASP gives the levels, and our own scripts find the band edges. Any check in GPAW calls Libxc through a wrapper of our own for LAK and HLE17, and makes some of its PAW files afresh.", "caveats": ["HLE17's authors scaled its exchange and correlation empirically, partly to match semiconductors' measured band gaps, and this crystal may have been among those used."]}, "structure": {"cell": {"a": 6.012}, "sites": [["Cs", "4a", 0, 0, 0], ["F", "4b", 0.5, 0.5, 0.5]], "relaxed_in": "r²SCAN", "starting_structure": "a measured one from the Crystallography Open Database"}, "values": {"band_gap_in_HLE17_in_eV": 7.48, "excess_of_the_least_direct_gap_over_the_band_gap_in_HLE17_in_eV": 0.07}, "notes_on_the_results": {"notes": ["Band gap in HLE17, by VASP, on the structure that r²SCAN gave: 7.48 eV, indirect, from X to Γ. The least direct gap is 7.54 eV, at X.", "Band gap in r²SCAN itself, by our DFT code in the ground state: 6.14 eV, indirect, from X to Γ."]}, "run_times": {"this_calculation": ["VASP, HLE17 ground state and band-edge search (2 atoms, 6×6×6 k-mesh): 48 s on 16 vCPUs (AMD EPYC)."]}}